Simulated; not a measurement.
{"formula": "Cs2CoO3", "space_group": "Cmce", "property": "band gap and magnetic moments under pressure", "method": {"name": "r²SCAN+U (U = 2.3 eV on Co), from cells of slightly less and more volume with the shape and atoms relaxed, at 0 K", "program": "dft", "known_error": "In our tests of r²SCAN on nine mostly stiff crystals without moments, the gap's dE/d ln V was on average 1.0 eV from the measured one and its dE/dP 7 meV per GPa, though a soft crystal's error per GPa can be many times that, and those tests say nothing of a magnet's slopes."}, "notes": ["The remaining notes are on the crystal's structure and ground state.", "In our tests on oxides, the gap in r²SCAN with a U missed measured ones by 0.5 eV on average, and was about as often too wide as too narrow.", "r²SCAN+U can choose the wrong magnetic order, or give one to a crystal that really has none."], "caution": "Some of these results are doubtful; see the notes after them.", "structure": {"cell": {"a": 5.995, "b": 12.58, "c": 13.794}, "sites": [["Cs", "8f", 0, 0.0562, 0.1395], ["Cs", "8f", 0, 0.1377, 0.574], ["Co", "8f", 0, 0.2396, 0.3239], ["O", "8e", 0.25, 0.2659, 0.25], ["O", "8f", 0, 0.1044, 0.3563], ["O", "8f", 0, 0.1767, 0.9252]], "relaxed_in": "r²SCAN+U (U = 2.3 eV on Co)", "starting_structure": "a calculated one from the Materials Project"}, "values": {"gap_slope_with_pressure_meV_per_GPa": -11.1, "gap_slope_with_log_volume_eV": 0.34, "least_direct_gap_slope_with_log_volume_eV": 0.27, "log_moment_slope_with_log_volume": 0.04, "hydrostatic_bulk_modulus_GPa": 30.2}, "ground_state": {"method": "r²SCAN+U", "program": "dft", "energy_above_hull_meV_per_atom": 0, "band_gap_eV": 1.81, "magnetic_order": "antiferromagnetic"}, "notes_on_the_results": {"notes": ["With 2% less and more volume (steps of 0.02 in ln V), and the shape and atoms relaxed, in the same magnetic order, the pressure changes by +0.65 and −0.56 GPa, which is a bulk modulus of 30.2 GPa. Each 1% of volume changes a by 0.16%, b by 0.45% and c by 0.38%.", "The r²SCAN+U gap changes by −6 meV when squeezed and by +7 meV when stretched, so dE/d ln V is 0.34 eV and dE/dP is −11.1 meV per GPa.", "The least direct gap changes by −5 meV when squeezed and by +6 meV when stretched, so its dE/d ln V is 0.27 eV and its dE/dP is −8.9 meV per GPa.", "The integral of the spin density's size, which is 0.75 μB per atom, changes by −0.07% when squeezed and by +0.07% when stretched, so d ln m/d ln V is 0.04.", "A slope of under 1 eV in the volume is within the method's error, so even its sign is unsure."]}, "run_times": {"this_property": ["r²SCAN+U relaxation in a fixed cell, 8 runs (48 atoms, 40 k-points, spin-polarised): from 62 s (2 steps) to 1.9 min (5 steps) on 16 vCPUs (AMD EPYC), summing to 12 min.", "r²SCAN+U single point with band energies, 3 runs (48 atoms, 40 k-points, bands at 17 k-points, spin-polarised): 58 to 62 s each on 16 vCPUs (AMD EPYC), summing to 3.0 min.", "Together these used 4.0 vCPU-hours."]}}